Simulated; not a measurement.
{"series": "Binding of L, with a charge of −1, to give Hf(IV) with 3 × L, at a net charge of +1", "what_changes": "the ligand L", "about": "These values are gathered from the members' own records, and the series may have further members that aren't given here. A pair of members is compared in the methods that have both. The methods disagree on it if two put it in opposite orders, each by more than any stated margin, and it's otherwise too close to tell if one is within that margin. Signs are counted likewise. A percentage is null where the mean size is within the margin. Agreement between methods doesn't show that they're right.", "quantities": [{"quantity": "log₁₀ K of binding, with 12 outer waters", "methods_and_checks": ["Single points in def2-TZVPD and SMD water, with any CCSD(T) in a local approximation (DLPNO) and near its basis limit, on B3LYP-D4's structures and vibrations of the lowest forms that a learned potential proposed, at 25 °C. Any CCSD(T) has ωB97M-V's outer waters. All methods share their arrangements, which scatter by about 6 kJ/mol a solute, so small differences between members may be chance. Against 553 binding constants that were measured, or follow from measured constants, ωB97M-V's values with 12 outer waters were 2.5 powers of ten off on average (50% of their mean size), with a mean error of +1.8. The other methods' average misses were: PBE0-D3(BJ) 3.3, r²SCAN-D4 2.9, CCSD(T) 2.5 (on 131). Between like-charged cases that differ only in the ion or the ligand, the 2741 changes were off by 67% of their measured mean size, and 92% of the 1754 of a power of ten or more had the right sign. Within one oxidation state, the 2708 changes were off by 67% of their measured mean size, and 92% of the 1736 of a power of ten or more had the right sign. The check of ωB97M-V, whose marks were 2 powers of ten, 50% and 85%, was missed."], "members": [{"member": "chloride, as Cl⁻", "note": "[HfCl₂(H₂O)₅]²⁺ + Cl⁻ ⇌ [HfCl₃(H₂O)₄]⁺ + H₂O.", "ωB97M-V": -2.7, "PBE0-D3(BJ)": -2.8, "r²SCAN-D4": -3.8, "CCSD(T)": -1.4}, {"member": "fluoride, as F⁻", "note": "[HfF₂(H₂O)₆]²⁺ + F⁻ ⇌ [HfF₃(H₂O)₅]⁺ + H₂O. Its record lists a doubt.", "ωB97M-V": 7.8, "PBE0-D3(BJ)": 8.4, "r²SCAN-D4": 7.9, "CCSD(T)": 9.9}], "agreement": {"margin": 0.5, "all methods": {"on_each_member's_sign": {"agree": 2, "disagree": 0}, "on_each_pair's_order": {"agree": 1, "disagree": 0}}, "PBE0-D3(BJ) against ωB97M-V": {"on_each_member's_sign": {"agree": 2, "disagree": 0}, "on_each_pair's_order": {"agree": 1, "disagree": 0}, "mean_difference": 0.25, "mean_absolute_difference_as_percent_of_the_mean_size": 6.7, "mean_absolute_difference_in_changes_between_members_as_percent_of_their_mean_size": 6.7}, "r²SCAN-D4 against ωB97M-V": {"on_each_member's_sign": {"agree": 2, "disagree": 0}, "on_each_pair's_order": {"agree": 1, "disagree": 0}, "mean_difference": -0.5, "mean_absolute_difference_as_percent_of_the_mean_size": 11.4, "mean_absolute_difference_in_changes_between_members_as_percent_of_their_mean_size": 11.4}, "CCSD(T) against ωB97M-V": {"on_each_member's_sign": {"agree": 2, "disagree": 0}, "on_each_pair's_order": {"agree": 1, "disagree": 0}, "mean_difference": 1.7, "mean_absolute_difference_as_percent_of_the_mean_size": 32.4, "mean_absolute_difference_in_changes_between_members_as_percent_of_their_mean_size": 7.6}}}, {"quantity": "log₁₀ K of binding, with no outer waters", "methods_and_checks": ["Single points in def2-TZVPD and SMD water, with any CCSD(T) in a local approximation (DLPNO) and near its basis limit, on B3LYP-D4's structures and vibrations of the lowest forms that a learned potential proposed, at 25 °C. Each species' form was chosen by ωB97M-V, allowing for outer waters, and so needn't be its lowest without them, or in another method. Against 553 binding constants that were measured, or follow from measured constants, ωB97M-V's values with no outer waters were 9.3 powers of ten off on average (185% of their mean size), with a mean error of +9.3. The other methods' average misses were: PBE0-D3(BJ) 10.0, r²SCAN-D4 10.1, LC-ωPBE-D3(BJ) 10.4, CCSD(T) 9.1 (on 188). Between like-charged cases that differ only in the ion or the ligand, the 2741 changes were off by 121% of their measured mean size, and 93% of the 1754 of a power of ten or more had the right sign. Within one oxidation state, the 2708 changes were off by 120% of their measured mean size, and 93% of the 1736 of a power of ten or more had the right sign. The check of ωB97M-V, whose marks were 2 powers of ten, 50% and 85%, was missed."], "members": [{"member": "chloride, as Cl⁻", "note": "[HfCl₂(H₂O)₅]²⁺ + Cl⁻ ⇌ [HfCl₃(H₂O)₄]⁺ + H₂O.", "ωB97M-V": 9.7, "PBE0-D3(BJ)": 10.6, "r²SCAN-D4": 10.3, "LC-ωPBE-D3(BJ)": 10.5, "CCSD(T)": 10.9}, {"member": "fluoride, as F⁻", "note": "[HfF₂(H₂O)₆]²⁺ + F⁻ ⇌ [HfF₃(H₂O)₅]⁺ + H₂O. Its record lists a doubt.", "ωB97M-V": 23.5, "PBE0-D3(BJ)": 23.5, "r²SCAN-D4": 24.8, "LC-ωPBE-D3(BJ)": 22.5, "CCSD(T)": 25.6}], "agreement": {"margin": 0.5, "all methods": {"on_each_member's_sign": {"agree": 2, "disagree": 0}, "on_each_pair's_order": {"agree": 1, "disagree": 0}}, "PBE0-D3(BJ) against ωB97M-V": {"on_each_member's_sign": {"agree": 2, "disagree": 0}, "on_each_pair's_order": {"agree": 1, "disagree": 0}, "mean_difference": 0.45, "mean_absolute_difference_as_percent_of_the_mean_size": 2.7, "mean_absolute_difference_in_changes_between_members_as_percent_of_their_mean_size": 6.5}, "r²SCAN-D4 against ωB97M-V": {"on_each_member's_sign": {"agree": 2, "disagree": 0}, "on_each_pair's_order": {"agree": 1, "disagree": 0}, "mean_difference": 0.95, "mean_absolute_difference_as_percent_of_the_mean_size": 5.7, "mean_absolute_difference_in_changes_between_members_as_percent_of_their_mean_size": 5.1}, "LC-ωPBE-D3(BJ) against ωB97M-V": {"on_each_member's_sign": {"agree": 2, "disagree": 0}, "on_each_pair's_order": {"agree": 1, "disagree": 0}, "mean_difference": -0.1, "mean_absolute_difference_as_percent_of_the_mean_size": 5.4, "mean_absolute_difference_in_changes_between_members_as_percent_of_their_mean_size": 13.0}, "CCSD(T) against ωB97M-V": {"on_each_member's_sign": {"agree": 2, "disagree": 0}, "on_each_pair's_order": {"agree": 1, "disagree": 0}, "mean_difference": 1.65, "mean_absolute_difference_as_percent_of_the_mean_size": 9.9, "mean_absolute_difference_in_changes_between_members_as_percent_of_their_mean_size": 6.5}}}, {"quantity": "the product's shortest bond from the centre to that ligand, in Å", "methods_and_checks": ["B3LYP-D4 in C-PCM water, with no outer waters. Each species' form was chosen by ωB97M-V, allowing for outer waters, and so needn't be its lowest without them, or in another method."], "members": [{"member": "chloride, as Cl⁻", "note": "In [HfCl₃(H₂O)₄]⁺.", "B3LYP-D4": 2.449}, {"member": "fluoride, as F⁻", "note": "In [HfF₃(H₂O)₅]⁺.", "B3LYP-D4": 1.987}]}]}